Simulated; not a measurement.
{"formula": "CdSiP2", "space_group": "I-42d", "property": "the volume at which its energy is least, and the bulk modulus", "method": {"name": "AFQMC on the volume, starting from the crystal as relaxed in r²SCAN", "program": "Our DFT code; VASP 6.6.1", "by_quantity": ["bulk modulus: AFQMC, under hydrostatic pressure; in a supercell of 8 atoms, carried to the infinite crystal by the RPA", "volume: AFQMC; in a supercell of 8 atoms, carried to the infinite crystal by the RPA"], "in_general": "Auxiliary-field quantum Monte Carlo (AFQMC), without a constraint, in a supercell of up to 168 electrons, carried to the infinite crystal by Hartree–Fock and the random-phase approximation (RPA). It takes three volumes, without vibrations. For twelve simple crystals its volumes lay 0.9% above the measurements in Goldzak et al. (2022) on average, and r²SCAN's 1.2%. Its bulk moduli missed by 2% (at most 8%), and r²SCAN's by 3%. Our DFT code does the random walk, with harder atomic datasets than a ground state's, at their own cutoff. VASP gives Hartree–Fock and the RPA. Our own scripts choose the supercells, extrapolate in the basis and the k-mesh, and add the parts.", "caveats": ["Our DFT code calculated the energy by auxiliary-field quantum Monte Carlo (AFQMC) at 19.22, 21.24 and 23.47 Å³ per atom, in a supercell of 8 atoms at one k-point, with a basis made from PBEsol's orbitals. VASP carried it to the infinite crystal by the random-phase approximation (RPA) on Hartree–Fock orbitals. The cell's shape changes as it does under a slight pressure in r²SCAN. At each volume, r²SCAN relaxed the atoms.", "The errors are judged from the walk's noise, and from our tests on other crystals against measurements and in larger supercells."]}, "notes": ["Our DFT code calculated the energy by auxiliary-field quantum Monte Carlo (AFQMC) at 19.22, 21.24 and 23.47 Å³ per atom, in a supercell of 8 atoms at one k-point, with a basis made from PBEsol's orbitals. VASP carried it to the infinite crystal by the random-phase approximation (RPA) on Hartree–Fock orbitals. The cell's shape changes as it does under a slight pressure in r²SCAN. At each volume, r²SCAN relaxed the atoms.", "The errors are judged from the walk's noise, and from our tests on other crystals against measurements and in larger supercells. The curve's shape is r²SCAN's: the volume takes only its slope from AFQMC, and the bulk modulus its curvature too."], "structure": {"cell": {"a": 5.696, "c": 10.476}, "sites": [["Cd", "4a", 0, 0, 0], ["Si", "4b", 0, 0, 0.5], ["P", "8d", 0.2963, 0.25, 0.125]], "relaxed_in": "r²SCAN", "starting_structure": "a calculated one from the Open Quantum Materials Database"}, "values": {"volume_by_AFQMC_in_Å³_per_atom": 20.96, "correction_by_AFQMC_to_the_volume_in_%": -1.3, "bulk_modulus_by_AFQMC_in_GPa": 89}, "notes_on_the_results": {"notes": ["Volume by AFQMC: 20.96 ± 0.23 Å³ per atom, with the atoms at rest, which is 1.3% smaller than r²SCAN's 21.24.", "Bulk modulus by AFQMC: 89 ± 7 GPa, at that volume. On the same path r²SCAN gives 83 GPa, at its own volume.", "From the smallest volume to the largest, AFQMC's energy changes by 20 meV per atom, and r²SCAN's by −9. Of AFQMC's, Hartree–Fock gives −144, the RPA's correlation 183 and the walk −18.", "Found in the same way, and set against r²SCAN's, the volume with Hartree–Fock alone is over 5% larger, and with the RPA on Hartree–Fock orbitals it is about 2% smaller."], "on_the_method": {"uncertainty_of_the_calculation": {"bulk modulus": "7.0 GPa", "volume": "0.23 Å³ per atom"}}}, "run_times": {"this_calculation": ["Our DFT code, PBEsol ground state (8 atoms, 3×3×3 k-mesh): 3 s on 4 vCPUs (Intel Xeon).", "Our DFT code, r²SCAN relaxation in a fixed cell, 5 runs (8 atoms, 245 k-points): from 10 s (1 step) to 30 s (2 steps) on 4 vCPUs, summing to 98 s.", "Our DFT code, free-projection AFQMC energy with its PBEsol orbitals, 3 runs (8 atoms, 1 k-point, 52 correlated electrons, 169 orbitals): from 3.4 min (statistical error of 1.0 meV per atom) to 4.2 min (statistical error of 0.9 meV per atom) on 32 vCPUs (AMD EPYC), summing to 12 min."]}}